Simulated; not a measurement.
{"series": "Films of MgNi2In (space group Fm-3m) with diffuse faces", "what_changes": "the face and the current's direction", "about": "These values are gathered from the members' own records, and the series may have further members that aren't given here. A pair of members is compared in the methods that have both. The methods disagree on it if two put it in opposite orders, each by more than any stated margin, and it's otherwise too close to tell if one is within that margin. Signs are counted likewise. A percentage is null where the mean size is within the margin. Agreement between methods doesn't show that they're right.", "quantities": [{"quantity": "the resistivity at 10 nm and 295 K, in µΩ cm", "methods_and_checks": ["Plane-wave PAW DFT, on perfect crystals, each at its functional's own 0 K lattice. Each film or square line is a flawless single crystal at 295 K, with the bulk's bands, and with walls that are assumed to scatter every electron diffusely. Grain boundaries, liners, surface states and confinement are left out, so the narrowest widths only show that model's limit. It's solved in the relaxation-time approximation, in which each state takes the transport time of the nearest patch of the Fermi surface in the bulk's full Boltzmann solution for scattering by phonons. A mean is over 192 evenly spread orientations, as for long grains in series. This model passed its lab check on elemental metals' films. With diffuse faces the main method differed from 16 measured rises in resistivity of thin single-crystal films, of 6 elemental metals and nearly all from one laboratory, by 39% on average (12 too low), where our limit for passing is 50%, and gave about half of the one magnet's. It differed from 12 less certain values by a factor of 1.5 on average. An earlier study of this model missed a stricter limit on more films. Lines are unchecked. No compound has a firm check. The indices count a conventional cell whose a, b and c are 6.12, 6.12 and 6.12 Å."], "members": [{"member": "(001), with the current along [110]", "r²SCAN": 11.5, "PBEsol": 11.1, "RPBE": 12.5, "r²SCAN with spin–orbit coupling": 11.8}, {"member": "(001), with the current at right angles to [110]", "r²SCAN": 11.5, "PBEsol": 11.1, "RPBE": 12.5, "r²SCAN with spin–orbit coupling": 11.8}, {"member": "(110), with the current along [1-10]", "r²SCAN": 9.98, "PBEsol": 9.62, "RPBE": 10.7, "r²SCAN with spin–orbit coupling": 10.2}, {"member": "(110), with the current at right angles to [1-10]", "r²SCAN": 10.1, "PBEsol": 9.74, "RPBE": 11.0, "r²SCAN with spin–orbit coupling": 10.4}, {"member": "(111), with the current along [10-1]", "r²SCAN": 10.7, "PBEsol": 10.3, "RPBE": 11.6, "r²SCAN with spin–orbit coupling": 11.0}, {"member": "(111), with the current at right angles to [10-1]", "r²SCAN": 10.7, "PBEsol": 10.3, "RPBE": 11.6, "r²SCAN with spin–orbit coupling": 11.0}], "agreement": {"margin": 0.1, "all methods": {"on_each_member's_sign": {"agree": 6, "disagree": 0}, "on_each_pair's_order": {"agree": 13, "disagree": 0, "too_close_to_tell": 2}}, "PBEsol against r²SCAN": {"on_each_member's_sign": {"agree": 6, "disagree": 0}, "on_each_pair's_order": {"agree": 13, "disagree": 0, "too_close_to_tell": 2}, "mean_difference": -0.387, "mean_absolute_difference_as_percent_of_the_mean_size": 3.6, "mean_absolute_difference_in_changes_between_members_as_percent_of_their_mean_size": 2.7}, "RPBE against r²SCAN": {"on_each_member's_sign": {"agree": 6, "disagree": 0}, "on_each_pair's_order": {"agree": 13, "disagree": 0, "too_close_to_tell": 2}, "mean_difference": 0.903, "mean_absolute_difference_as_percent_of_the_mean_size": 8.4, "mean_absolute_difference_in_changes_between_members_as_percent_of_their_mean_size": 14.4}, "r²SCAN with spin–orbit coupling against r²SCAN": {"on_each_member's_sign": {"agree": 6, "disagree": 0}, "on_each_pair's_order": {"agree": 13, "disagree": 0, "too_close_to_tell": 2}, "mean_difference": 0.287, "mean_absolute_difference_as_percent_of_the_mean_size": 2.7, "mean_absolute_difference_in_changes_between_members_as_percent_of_their_mean_size": 3.4}}}]}